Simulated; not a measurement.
{"formula": "Au4Zn3In", "space_group": "Pmma", "property": "optical response and colour of a metal", "method": {"name": "r²SCAN", "program": "dft", "known_error": "In our tests on 21 metals, its reflectance near 633 nm missed the measured one by 4 percentage points in the median, but by 19 to 28 in copper, TiN and AuAl₂, and in an earlier test by 38 in VN."}, "notes": ["The spectrum is that of independent particles, without local fields or spin–orbit coupling. The free electrons' damping isn't calculated, but taken as 0.1 eV. The transitions between bands are smeared by 0.1 eV, and their lifetimes, which would smooth peaks and dips, are left out.", "A reflectance is a flat surface's at normal incidence, and the colour is that of its mirror reflection in daylight. They and ε are means over polarisations. The film is free-standing and has that mean ε, and the sunlight is AM1.5G. The sphere is far smaller than the wavelength, and a value for a range is a mean over photon energy. The dip is the lowest clear local minimum from 390 to 750 nm, and its place is only rough.", "r²SCAN puts the filled d bands of Au too high, so any transitions from them begin too low, in a true metal by some tenths of an eV.", "The lowest plasmon is taken as the first energy at which ε₁ rises through zero with an ε₂ under 2, or under 5 if that zero is sharp. The strongest peak of energy loss can lie far higher. Over 8 eV ε₁ often grazes zero, so the plasmon can be many eV wide, and another zero could have counted. Its energy hasn't been tested against measurement."], "values": {"unscreened_plasma_energy_of_free_electrons_eV": 8.03, "least_unscreened_plasma_energy_over_polarisations_eV": 7.76, "polarisation_of_plasmon_and_onset": "none, as they are those of the mean ε", "lowest_plasmon_eV": 11.05, "interband_onset_eV": null, "reflectance_percent": {"450 nm": 79, "550 nm": 76, "633 nm": 75, "650 nm": 75}, "permittivity_at_633_nm": {"ε1": -20, "ε2": 22}, "dip_in_reflectance": {"wavelength_nm": 600, "reflectance_percent": 75}, "interband_ε2": {"0.5 eV": 48, "0.75 eV": 28, "1 eV": 26, "1.25 eV": 27, "1.5 eV": 27, "2 eV": 21, "3 eV": 6.6, "5 eV": 3.0}, "plasmonic_quality_−ε1/ε2_at_633_nm": 0.92, "colour_CIELAB": {"L*": 90, "a*": 0, "b*": -2, "C*": 2}, "sunlight_absorbed_by_an_opaque_piece_percent": 20, "daylight_through_a_10_nm_film_percent": 17, "width_of_hyperbolic_range_eV": 0.0, "absorption_of_a_small_sphere_in_water_um2_per_um3": {"400 to 700 nm": 9.8, "700 to 1350 nm": 2.6}, "mean_interband_ε2_from_800_to_2500_nm": 29}, "structure": {"cell": {"a": 8.975, "b": 6.557, "c": 4.55}, "sites": [["Au", "4g", 0, 0.2326, 0], ["Au", "4k", 0.25, 0.2312, 0.4331], ["Zn", "2c", 0, 0, 0.5], ["Zn", "2e", 0.25, 0, 0.9286], ["Zn", "2f", 0.25, 0.5, 0.9555], ["In", "2d", 0, 0.5, 0.5]], "relaxed_in": "r²SCAN", "starting_structure": "a calculated one from the Alexandria database"}, "ground_state": {"method": "r²SCAN", "program": "dft", "energy_above_hull_meV_per_atom": 67, "magnetic_order": "none"}, "notes_on_the_results": {"notes": ["The free electrons' plasma energy is 8.03 eV (8.2 along a, 7.8 along b and 8.1 along c). The mean ε₁ first rises through zero at 6.77 eV, but with an ε₂ of 3.7 that is too damped to count as a plasmon. With such a loss a zero counts only if its width is under a fifth of its energy, and this one's width is more than that energy. The lowest zero that is sharp, or has little loss, is the plasmon at 11.05 eV.", "The mean ε₂ of the transitions between bands is already over 1 at 0.3 eV, the lowest energy that is looked at, so no onset is given. A clear window, in which it stays under 1 just above the plasmon, is looked for only where the plasmon lies under 5 eV.", "At 633 nm, depending on the polarisation, it reflects 73% along a, 77% along b and 75% along c, a contrast of 4 points.", "Between 0.5 and 5 eV, a small sphere of it in water absorbs with its most prominent peak at 4.40 eV, where its cross-section for each volume is 153 μm² per μm³ and ε is −3.5 + 2.7i for the polarisation that absorbs most. The sphere's plasmon needs ε₁ near −3.5 and a small ε₂.", "From 6.66 eV to 7.25 eV, ε₁ is negative for one polarisation and positive for another, and that is the widest of several such stretches. But to count as hyperbolic it has to be larger in size than ε₂ in both, and no such range is 0.05 eV wide. Within that stretch it comes nearest at 6.76 eV, where ε is −0.01 + 3.8i along a, 0.10 + 3.6i along b and −0.10 + 3.8i along c."]}, "run_times": {"this_property": ["r²SCAN single point with independent-particle optics (16 atoms, 240 k-points, 120-point k-mesh for the optics, 208 bands, k·p interpolation between the k-points): 73 s on 16 vCPUs (Intel Xeon)."]}}